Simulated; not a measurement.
{"formula": "Ba2Ni9B6", "space_group": "R-3c", "property": "optical response and colour of a metal", "method": {"name": "r²SCAN", "program": "dft", "known_error": "In our tests on 21 metals, its reflectance near 633 nm missed the measured one by 4 percentage points in the median, but by 19 to 28 in copper, TiN and AuAl₂, and in an earlier test by 38 in VN."}, "notes": ["The spectrum is that of independent particles, without local fields or spin–orbit coupling. The free electrons' damping isn't calculated, but taken as 0.1 eV. The transitions between bands are smeared by 0.1 eV, and their lifetimes, which would smooth peaks and dips, are left out.", "A reflectance is a flat surface's at normal incidence, and the colour is that of its mirror reflection in daylight. They and ε are means over polarisations. The film is free-standing and has that mean ε, and the sunlight is AM1.5G. The sphere is far smaller than the wavelength, and a value for a range is a mean over photon energy.", "The lowest plasmon is taken as the first energy at which ε₁ rises through zero with an ε₂ under 2, or under 5 if that zero is sharp. The strongest peak of energy loss can lie far higher. Over 8 eV ε₁ often grazes zero, so the plasmon can be many eV wide, and another zero could have counted. Its energy hasn't been tested against measurement."], "values": {"unscreened_plasma_energy_of_free_electrons_eV": 2.45, "least_unscreened_plasma_energy_over_polarisations_eV": 2.11, "polarisation_of_plasmon_and_onset": "along c", "lowest_plasmon_eV": 17.11, "interband_onset_eV": null, "reflectance_percent": {"450 nm": 45, "550 nm": 48, "633 nm": 51, "650 nm": 52}, "permittivity_at_633_nm": {"ε1": 0.05, "ε2": 17}, "interband_ε2": {"0.5 eV": 32, "0.75 eV": 29, "1 eV": 28, "1.25 eV": 25, "1.5 eV": 24, "2 eV": 17, "3 eV": 9.8, "5 eV": 6.4}, "colour_CIELAB": {"L*": 75, "a*": 0, "b*": 4, "C*": 4}, "sunlight_absorbed_by_an_opaque_piece_percent": 48, "daylight_through_a_10_nm_film_percent": 30, "width_of_hyperbolic_range_eV": 0.0, "absorption_of_a_small_sphere_in_water_um2_per_um3": {"400 to 700 nm": 19, "700 to 1350 nm": 5.9}, "mean_interband_ε2_from_800_to_2500_nm": 27}, "structure": {"cell": {"a": 9.969, "c": 14.397}, "sites": [["Ba", "12c", 0, 0, 0.1232], ["Ni", "18e", 0.4679, 0, 0.25], ["Ni", "36f", 0.0139, 0.4886, 0.916], ["B", "36f", 0.0013, 0.3414, 0.8101]], "relaxed_in": "r²SCAN", "starting_structure": "a measured one from the Crystallography Open Database"}, "ground_state": {"method": "r²SCAN", "program": "dft", "energy_above_hull_meV_per_atom": 0, "magnetic_order": "none"}, "notes_on_the_results": {"notes": ["The free electrons' plasma energy is 2.45 eV (2.1 across c and 3.0 along c). The plasmon is given for light polarised along c, where the crystal conducts best. That polarisation's ε₁ first rises through zero at 1.11 eV, but with an ε₂ of 14 that is too damped to count as a plasmon. The lowest zero that is sharp, or has little loss, is the plasmon at 17.11 eV.", "For light polarised along c, the ε₂ of the transitions between bands is already over 1 at 0.3 eV, the lowest energy that is looked at, so no onset is given. A clear window, in which it stays under 1 just above the plasmon, is looked for only where the plasmon lies under 5 eV.", "At 633 nm, by axis, ε is −2.2 + 19i across c and 4.5 + 15i along c. Depending on the polarisation, it reflects 55% across c and 44% along c, a contrast of 11 points.", "The absorption of a small sphere of it in water has no strong, clear peak between 0.5 and 5 eV, but rises to 60 μm² per μm³ by 5 eV. The sphere's plasmon needs ε₁ near −3.5 and a small ε₂.", "From 1.66 eV to 2.95 eV, ε₁ is negative for one polarisation and positive for another, and that is the widest of several such stretches. But to count as hyperbolic it has to be larger in size than ε₂ in both, and no such range is 0.05 eV wide. Within that stretch it comes nearest at 2.56 eV, where ε is −2.7 + 12i across c and 3.5 + 13i along c."]}, "run_times": {"this_property": ["r²SCAN single point with independent-particle optics (34 atoms, 175 k-points, 242 empty bands): 53 min on 16 vCPUs (AMD EPYC)."]}}